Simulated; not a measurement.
{"formula": "YSc5Al3", "space_group": "P6_3/mcm", "property": "Bader charges", "method": {"name": "r²SCAN, with Bader's analysis of the density", "program": "our DFT code", "known_error": "In our tests on over 100 crystals, our DFT code's and VASP's mean charges of an element differed by 0.01 e in the median, and by about 0.3 e at most, in perchlorates, where our DFT code's match a calculation with all the electrons."}, "notes": ["A Bader charge is not an oxidation state: in a salt it's usually smaller, and in an alloy it also counts how the atoms share the space.", "Our own script averages the atoms' charges, and gives any maximum of the density on a bond between two like atoms of a non-metal or metalloid to those atoms.", "Electrons between the atoms, as in an electride, count as an atom's unless the density has a maximum there."], "caution": "The crystal's structure or ground state is in some doubt; see the notes after the results.", "values": {"mean_charges_e": {"Y": 1.15, "Sc": 1.2, "Al": -2.39}, "mean_basin_volumes_Å3": {"Y": 18.4, "Sc": 14.5, "Al": 36.4}}, "structure": {"cell": {"a": 8.566, "c": 6.29}, "sites": [["Y", "2b", 0, 0, 0], ["Sc", "4d", "1/3", "2/3", 0], ["Sc", "6g", 0.3393, 0, 0.25], ["Al", "6g", 0.6659, 0, 0.25]], "relaxed_in": "r²SCAN", "starting_structure": "a calculated one from the Alexandria database"}, "ground_state": {"method": "r²SCAN", "program": "our DFT code", "energy_above_hull_meV_per_atom": 21, "magnetic_order": "ferromagnetic", "kind_of_order_is_decided_in_this_method": false}, "notes_on_the_results": {"notes": ["The remaining notes are on the crystal's structure and ground state.", "The magnetic order is undecided, since the lowest states are too close to rank with confidence. DFT often gives a metal weak moments that the real one lacks, so this one's may not be real."]}, "run_times": {"this_property": ["Our DFT code, r²SCAN single point with Bader charges (18 atoms, 288 k-points, spin-polarised): 38 s on 16 vCPUs (AMD EPYC)."]}}